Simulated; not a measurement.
{"formula": "CoPd3", "space_group": "I4/mmm", "property": "magnetocrystalline anisotropy and orbital moments", "method": {"name": "r²SCAN with spin–orbit coupling, in the projected form, by second variation, summed by tetrahedra", "program": "dft", "known_error": "On 20 ferromagnetic metals in our tests, given their measured structures and orders, it had the measured easy direction for 16 and the anisotropy constant within a factor of two for 10, but another order can reverse its sign. r²SCAN has no unique form for spins that can tilt. On 60 random magnets with small cells, in the DFT code but with smearing, older PAW data and coarser k-meshes, the spin–orbit part in its multicollinear form, which we trust less, differed from the projected form's by a median of 21%, and had the other sign for 6. In the projected form, second variation came within 10% of self-consistent runs for 56 of the 58 of those that had both."}, "notes": ["The anisotropy field is 2K/M, the magnetic hardness is √(K/μ₀M²), and the bound on the energy product is for a coercivity as large as that field.", "The anisotropy is for 0 K, and includes the dipolar energy. We haven't tested the orbital moments against measurements.", "An element's sites are numbered as they come in the structure.", "The remaining notes are on the crystal's structure and ground state.", "r²SCAN puts the magnetic metals Cr, Fe and Co too low in energy beside many of their compounds, so one that has been made can seem unstable, most of all where that element is among its competing phases.", "r²SCAN can give a metal moments that are too large, or that the real one lacks, and can choose the wrong order."], "caution": "The crystal's structure or ground state is in some doubt; see the notes after the results.", "values": {"anisotropy_constant_MJ_per_m3": 1.22, "anisotropy_energy_meV_per_magnetic_atom": 0.44, "easy_axis": "c", "direction_is_clear_of_the_k_point_error": true, "anisotropy_field_T": 4.7, "magnetic_hardness_parameter": 1.91, "bound_on_the_energy_product_kJ_per_m3": 84, "spin_magnetisation_T": 0.65, "orbital_moments_μB": {"spins along c": {"Co": 0.092, "Pd1": 0.032, "Pd2": 0.033, "Pd3": 0.043}, "spins along a": {"Co": 0.09, "Pd1": 0.029, "Pd2": 0.029, "Pd3": 0.042}}}, "measured": ["Measured on Co0.25Pd0.75 (alloy, Fm-3m): magnetic anisotropy constant 0.07 MJ/m³ (perpendicular film anisotropy Ku = MsHk/2, 50 nm sputtered film on MgO seed, nominal composition, approximate).", "Measured on Pd3Co (phase not stated): saturation moment per atom 0.85 μB (extrapolated to 0 K and infinite field, magnetic induction).", "Measured on CoPd3 (alloy, Fm-3m): saturation moment per atom 0.85 μB (magnetic induction)."], "structure": {"cell": {"a": 3.826, "c": 15.589}, "sites": [["Co", "4e", 0, 0, 0.1263], ["Pd", "4c", 0, 0.5, 0], ["Pd", "4d", 0, 0.5, 0.25], ["Pd", "4e", 0, 0, 0.3757]], "relaxed_in": "r²SCAN", "starting_structure": "a calculated one from the Alexandria database"}, "ground_state": {"method": "r²SCAN", "program": "dft", "energy_above_hull_meV_per_atom": 37, "magnetic_order": "ferromagnetic"}, "notes_on_the_results": {"notes": ["Spin–orbit coupling is added to the collinear state by second variation. In r²SCAN the spin moments within atomic spheres are Co 2.36, Pd1 0.31, Pd2 0.32, Pd3 0.31 μB. The magnetic atoms are taken to be those of Co.", "The easy axis is c. Spins at right angles to it, along a, cost 0.44 meV per magnetic atom more, so K = 1.22 MJ/m³, to within about 0.04 from the k-points and how they are summed.", "In meV per magnetic atom, the energy along a less that along c is made of +0.41 from spin–orbit coupling in second variation with smearing, +0.03 from removing the smearing and +0.00 from the dipolar fields between the atoms (without a sample's shape). Half the change in each element's spin–orbit energy is Co +0.00, Pd +0.39. That splits what two elements cause together equally between them, and would add up to the first part if second order were exact.", "Orbital moments are means over a site's atoms, projected on orthogonalised (Löwdin) atomic orbitals, in second variation, and positive where parallel to the atom's spin.", "The dipolar part is summed over the spin density of the run without spin–orbit coupling. It leaves out each atom's field on itself, taking an atom to be all the points that lie nearest to it.", "In its projected form, r²SCAN sees the spin density only along the direction that is being tested, so a tilt of the spins away from that direction has no exchange field.", "The finest k-mesh has 4,096 points. The directions' energies are summed on it by tetrahedra, which have no smearing but converge more slowly with the k-mesh. The density, the spin and orbital moments and the elements' shares have a Gaussian smearing of 0.1 eV. The PAW data and the cutoff, of 561 eV, are the defaults of the DFT code.", "The remaining notes are on the crystal's structure and ground state.", "Another structure of this formula, one from Alexandria in space group P4/mmm, lies 33 meV per atom below the crystal."]}, "run_times": {"this_property": ["r²SCAN single point (8 atoms, 512 k-points, spin-polarised): 38 s on 4 vCPUs (Intel Xeon).", "NumPy and SciPy, dipolar sum over the spin density: 5 s on 4 vCPUs (Intel Xeon).", "r²SCAN single point with force-theorem magnetic anisotropy, continued from the converged state, 2 runs (8 atoms, 512 k-points, spin-polarised): 99 s and 5.0 min (4,096-point k-mesh for the non-self-consistent bands) on 4 vCPUs (Intel Xeon).", "Together these used 30 vCPU-minutes."]}}